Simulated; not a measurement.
{"formula": "PdIn2Ga3", "space_group": "P6_3/mmc", "property": "orbital make-up of the electronic states", "method": {"name": "r²SCAN, with Löwdin's projections of the states", "program": "our DFT code", "known_error": "In our tests on 61 crystals, our DFT code and VASP agreed within 0.05 eV on a centre and 1 point on a share nine times in ten, but another choice of orbitals often changes a share by 10 to 60% of itself, and typically moves a centre by 0.1 eV, or by 0.3 for an early metal's d and 0.7 for a metal's p."}, "notes": ["Our DFT code projects the states on free atoms' orbitals, made orthogonal by Löwdin's method, and our own script averages over energy, so counts and shares are approximate.", "A shell's centre is the mean energy of the middle 80% of its filled states, over all its element's atoms, and its marks are the means around their 10% and 90% points. Its count includes its share of the bonds, so a formally empty shell has one too.", "Energies are from the Fermi level, and states are counted down to −12 eV, or −17 for In 5s, In 5p, Ga 4s and Ga 4p. A shell may have gaps between its marks, so its centre is a mean and needn't be a level. Weight in a distant band can pull a mark far out, and the centre too.", "Densities of states are of both spins, and are converged to about 5%, except beside narrow peaks and in dips. Those at the Fermi level are averaged over about 0.1 eV, so beside a steep edge they take in its tail.", "The rest of the states lies in shells that aren't named, such as most elements' outer s, or in no orbital, as between the atoms. Most metals' empty p shells aren't projected on, so their neighbours' counts and shares take in part of that weight.", "These states are calculated without spin–orbit coupling, which would split In 5p."], "values": {"filled_shells": {"Pd 4d": {"electrons_per_atom": 9.3, "centre_eV": -3.35, "lower_mark_eV": -4.9, "upper_mark_eV": -1.9}, "In 5s": {"electrons_per_atom": 1.3, "centre_eV": -4.09, "lower_mark_eV": -8.6, "upper_mark_eV": -0.6}, "In 5p": {"electrons_per_atom": 1.6, "centre_eV": -4.32, "lower_mark_eV": -9.4, "upper_mark_eV": -0.8}, "Ga 4s": {"electrons_per_atom": 1.1, "centre_eV": -5.88, "lower_mark_eV": -10.2, "upper_mark_eV": -1.0}, "Ga 4p": {"electrons_per_atom": 2.0, "centre_eV": -4.31, "lower_mark_eV": -8.8, "upper_mark_eV": -0.8}}, "states_at_the_fermi_level_per_eV_per_atom": 0.32, "mean_states_per_eV_per_atom_in_ranges_from_the_fermi_level": {"−1.5 to 0 eV": 0.42, "−0.3 to 0 eV": 0.35, "0 to 0.3 eV": 0.3, "0 to 1.5 eV": 0.35}, "shares_at_the_fermi_level_percent": {"Ga 4p": 35, "In 5p": 18, "In 5s": 16, "Ga 4s": 15, "Pd 4d": 10, "the rest": 5}, "states_at_the_fermi_level_per_eV_per_atom_of_its_element": {"Pd 4d": 0.19, "In 5s": 0.16, "In 5p": 0.18, "Ga 4s": 0.1, "Ga 4p": 0.23}}, "structure": {"cell": {"a": 5.416, "c": 8.965}, "sites": [["Pd", "2a", 0, 0, 0], ["In", "4f", "1/3", "2/3", 0.0656], ["Ga", "6h", 0.8323, 0.6646, 0.25]], "relaxed_in": "r²SCAN", "starting_structure": "a calculated one from the Alexandria database"}, "ground_state": {"method": "r²SCAN", "program": "our DFT code", "energy_above_hull_meV_per_atom": 155, "magnetic_order": "none"}, "notes_on_the_results": {"notes": ["Within 1.5 eV of the Fermi level the density of states, per eV and atom and averaged over about 0.1 eV, is highest (0.53) at −0.95 eV. Within 1.5 eV of the Fermi level it is lowest (0.28) at +0.30 eV."]}, "run_times": {"this_property": ["Our DFT code, r²SCAN single point with density of states (12 atoms, 256 k-points, 1,568-point k-mesh for the density of states): 16 s on 16 vCPUs (AMD EPYC)."]}}